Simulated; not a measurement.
{"formula": "Cu2MgO4", "space_group": "I4_1/a", "property": "point defect", "of": {"defect": "F on O's site"}, "method": {"name": "r²SCAN supercell at one k-point, searched from several starting structures in PBEsol, corrected for its size, and set against HSE06's band edges", "program": "VASP 6.6.1, with our DFT code for the band edges and the permittivity, and pydefect 0.10.1 for the correction"}, "notes": ["Charges from +1 to −1 were calculated, in a supercell of 84 atoms whose images lie 9.7 Å apart. There, at one mean-value k-point, away from Γ, VASP relaxed ten defect structures with PBEsol, and then, with r²SCAN, the best at each charge that the defect held. A relaxation stops, often at its first step in the second functional, once it is predicted to gain under 4 meV more in the first or 8 meV in the second, and that gain is counted. One that runs out of steps may have up to 50 meV left. The size correction (after Kumagai and Oba) uses a static permittivity of 11 to 24 by axis.", "Only the nearest neighbours are listed, so longer bonds may be left out.", "The remaining notes are on the crystal's structure and ground state.", "In our tests on oxides and fluorides of Cu or Ag that is beyond divalent, the gap in r²SCAN was typically 45 to 65% narrower than HSE06's, which may itself be too wide."], "caution": "Some of these results are doubtful; see the notes after them.", "values": {"host_band_gap_eV": 2.12, "stable_charges": [1, 0], "further_charges_may_be_stable": true, "transition_levels": [{"charges": "+1/0", "above_valence_band_eV": null, "below_conduction_band_eV": null}], "formation_energy_with_fermi_level_at_valence_band_top_eV": {"+1": -0.27, "0": null}, "formation_energy_with_fermi_level_in_mid_gap_eV": 0.79, "growth_for_these_energies": {"chemical_potentials_from_elements_at_0_K_eV": {"F": -2.78, "O": 0.0}, "in_equilibrium_with": ["the phases into which the crystal would decompose, in its place", "solid MgO from the Materials Project", "solid MgF₂ from the Materials Project"]}, "unpaired_electrons": {"+1": 0, "0": 1}}, "structure": {"origin_choice": 2, "cell": {"a": 5.368, "c": 9.313}, "sites": [["Cu", "8c", 0, 0, 0], ["Mg", "4b", 0, 0.25, 0.625], ["O", "16f", 0.1569, 0.0468, 0.8272]], "relaxed_in": "r²SCAN", "starting_structure": "a calculated one from the Alexandria database"}, "ground_state": {"method": "r²SCAN", "program": "our DFT code", "energy_above_hull_meV_per_atom": 12, "magnetic_order": "none"}, "notes_on_the_results": {"notes": ["Aligned by the mean electrostatic potential, HSE06's valence-band top lies 0.93 eV below r²SCAN's, and its conduction-band bottom 0.33 eV above r²SCAN's, whose gap is 0.86 eV with the supercell's settings. Unless it is said below, a deep level stays put while those edges move, so its depth changes by that edge's shift.", "It isn't known whether the defect can turn negative.", "At a charge of +1, it has 2 Cu at 1.91 Å and 1 Mg at 2.27 Å, where O had 2 Cu at 1.83 Å and 1 Mg at 2.19 Å. At a charge of 0 the defect has the localised electron. 23% of its orbital is on one Cu, with 9% on another Cu and 15% in all on two O nearby. The first Cu's 3 bonds to O, of 1.81 Å, lengthen by 0.02 Å, and its bond to F, of 1.92 Å, lengthens by 0.03 Å.", "By these energies the crystal can't form from O₂ at 1000 K and 1 bar (−1.10 eV for O), so, of the growths that its competing phases allow, the one that needs the least of that gas is taken, whether or not it is the best. These energies put the crystal 10 meV per atom above its competing phases of other formulas, which is within the functional's error, so it is taken as level with them, which narrows the chemical potentials' range or fixes them.", "The following capture's numbers are only for information, and aren't settled, since the energy of one of its two charges isn't. At a charge of 0 the defect can capture a hole from the valence-band top, which frees 1.76 eV. The atoms then move, by 0.6 amu^½ Å in mass-weighted distance, and give 0.14 eV to phonons, so the emission peaks at 1.62 eV. Of that relaxation, 0.08 eV is the correction for the cell's size, mostly for the ions' polarisation beyond it. The motion and its forces are only those within the cell. They relax too little within the cell for the phonons' energy to be told from noise, but by a classical estimate the band is 0.20 eV wide at half its height at 300 K. As it came, that energy is 55 meV, for a Huang–Rhys factor of 2.5, which is only for information. The two states' parabolas cross 4.7 eV up, which is the classical barrier to capture without light. Any error in HSE06's gap passes into these energies.", "At a charge of −1 the extra electrons spread widely from each of the search's usual starting structures that settled in PBEsol, whose conduction band lies too low. So four distorted starting structures were relaxed again at a k-point where that band lies 0.20 eV higher. None gave a settled structure with those electrons localised in the gap. A DX centre isn't ruled out.", "At a charge of 0 the electron is loosely trapped. In our tests such ones came out up to 1.1 eV deeper than in HSE06, so that charge's energy and levels aren't settled.", "These numbers aren't settled, and are only for information. With the Fermi level at the valence-band top, the formation energy came out at 1.49 eV at a charge of 0. A localised carrier's energy is from an orbital of the distorted cell without it, and moves with its band edge from r²SCAN to HSE06. Counted from the valence-band top, the runs put the level (+1/0) at 1.76 eV.", "With the Fermi level less than 0.27 eV above the valence-band top its energy is below zero, so it would form until it had pushed the Fermi level back."], "on_the_method": {"known_error": "Twenty donors' levels were 0.15 eV from measured ones on average, but the seven deeper than 0.1 eV were 0.4 off and the worst 1.4; formation energies were 0.5 eV off for Schottky and Frenkel pairs, nearly all in halides, and a like calculation of neutral oxygen vacancies was 0.8 eV off."}}, "run_times": {"this_property": ["Our DFT code, r²SCAN single point (14 atoms, 75 k-points): 3 s on 4 vCPUs (AMD EPYC).", "Our DFT code, HSE06 single point with band energies (14 atoms, 5×5×5 k-mesh, bands at 1 k-point): 47 s on 16 vCPUs (Intel Xeon).", "Our DFT code, r²SCAN single point with band energies (14 atoms, 128 k-points, bands at 4 k-points): 4 s on 4 vCPUs (AMD EPYC).", "Our DFT code, r²SCAN DFPT Γ-point phonons, permittivity and Born charges with their ground state (14 atoms, 6×6×6 k-mesh, further k-points of its own for the field's response): 47 s on 16 vCPUs (AMD EPYC).", "pydefect, finite-size charge corrections, 13 runs: 2 to 6 s each on 4 vCPUs, summing to 34 s.", "Its runs, timed or not, include those on the perfect crystal, and any on an element, but not those behind its hull of competing phases."]}}